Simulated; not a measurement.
{"material": "amorphous La₀.₉Ga₀.₁O₁.₅ on SiGe", "family": "amorphous insulators on silicon, germanium and other cubic channels", "design": {"channel": "SiGe", "host": "La", "guest": "Ga", "share": 0.1, "nitrogen": 0}, "what": "one cell of amorphous La₀.₉Ga₀.₁O₁.₅", "formula": "Ga4La34O57", "method": "Quenched from the melt with the learned potential PET-MAD, which also gave the vibrations, and relaxed with its cell in r²SCAN (our DFT code). The gap with vibrations is from one snapshot, so its difference from the gap at rest is noisy. A gap is at Γ. It passes over one filled level for every 20 anions, and up to as many empty ones that are spread over fewer than ten atoms. The optical permittivity is from r²SCAN in VASP.", "check_against_measurements": {"summary": "This method failed its check, against internal photoemission from one group on 12 channels and photoemission from seven groups on silicon. Between channels, a change in the insulator's conduction edge over the channel's valence edge was 0.68 eV off (root mean square), where 0.5 was allowed and predicting no change gives 0.70. A change of insulator was 0.69 eV off for electrons, against 0.64, and 0.87 for holes, against 0.92. Without silica, both were about twice as far off as predicting no change. Against internal photoemission, the conduction edges of insulators other than silica lay 0.5 eV too low on silicon, on average, and 0.5 eV too high on germanium. Barriers for holes were 0.7 eV too high on average, and Al₂O₃'s and HfO₂'s on silicon 0.9 to 2.3 eV too high. Nine of the alloy channels weren't compared, SiGe among them. The channel's gap, which the barrier for electrons subtracts, is unchecked, as are the density, the permittivity and the bonds.", "properties": {}}, "caveats": ["By our own rule, a cell is partly crystallised if its cations' strongest Bragg peak is over half a perfect crystal's. Glassy ones have 0.15 to 0.4 of it, and some lie between.", "The hybrid's gaps of these glasses can miss those of real films by about 2 eV either way. Silica's is 9.9 eV against a measured 8.9 (Afanas'ev and Stesmans, 2000)."], "quench_ps": 13.8, "partly_crystallised": false, "density_g_cm3": 6.209, "optical_permittivity_zz": 4.208, "gap_ev": {"r2scan": 3.922, "hse06": 4.909, "dielectric_dependent_pbe0": 5.537, "dielectric_dependent_pbe0_with_vibrations": 5.318}, "cations": {"Ga": {"anions_around": 4.25, "median_bond_angstrom": 1.865}, "La": {"anions_around": 6.676, "median_bond_angstrom": 2.466}}, "largest_force_left_ev_angstrom": 0.062, "structure_from_learned_potential": {"lattice_angstrom": [[11.601, 0.0, 0.0], [0.0, 11.601, 0.0], [0.0, 0.0, 11.601]], "sites_fractional": [["O", 0.5005, 0.0936, 0.2417], ["O", 0.0051, 0.501, 0.6523], ["La", 0.568, 0.1595, 0.0186], ["La", 0.3996, 0.6885, 0.3664], ["La", 0.4466, 0.8866, 0.1328], ["O", 0.2817, 0.0082, 0.1175], ["La", 0.3555, 0.3508, 0.4638], ["O", 0.2836, 0.1279, 0.4571], ["La", 0.7489, 0.3911, 0.9383], ["La", 0.9692, 0.6438, 0.0447], ["La", 0.3084, 0.1768, 0.2095], ["Ga", 0.1406, 0.1801, 0.4013], ["O", 0.9132, 0.406, 0.0649], ["O", 0.1652, 0.2176, 0.0715], ["La", 0.6726, 0.2016, 0.3051], ["La", 0.9043, 0.0271, 0.4117], ["La", 0.8205, 0.9615, 0.0591], ["O", 0.8752, 0.2889, 0.7943], ["O", 0.0211, 0.0009, 0.0798], ["O", 0.5194, 0.0687, 0.66], ["O", 0.6273, 0.5567, 0.2989], ["La", 0.9709, 0.21, 0.1479], ["La", 0.2026, 0.8794, 0.5277], ["O", 0.8677, 0.6995, 0.2258], ["O", 0.3367, 0.8479, 0.9536], ["Ga", 0.4865, 0.7229, 0.6401], ["O", 0.0301, 0.1731, 0.5177], ["O", 0.4181, 0.2888, 0.0888], ["La", 0.1982, 0.5746, 0.6262], ["O", 0.808, 0.7699, 0.7266], ["O", 0.6441, 0.5407, 0.7637], ["Ga", 0.8721, 0.1348, 0.8355], ["La", 0.6951, 0.2175, 0.6311], ["La", 0.7085, 0.7471, 0.3447], ["La", 0.5103, 0.4863, 0.1386], ["O", 0.816, 0.5872, 0.4522], ["La", 0.6894, 0.6996, 0.8952], ["O", 0.0059, 0.5061, 0.3275], ["O", 0.7846, 0.0598, 0.7223], ["La", 0.4558, 0.473, 0.7611], ["La", 0.0308, 0.4263, 0.8444], ["La", 0.3984, 0.9203, 0.785], ["La", 0.9902, 0.832, 0.7852], ["O", 0.5629, 0.2965, 0.4574], ["O", 0.5852, 0.2694, 0.8249], ["O", 0.8581, 0.7913, 0.9616], ["O", 0.9876, 0.0278, 0.8463], ["O", 0.4235, 0.5057, 0.9554], ["O", 0.3725, 0.6714, 0.7406], ["O", 0.1369, 0.241, 0.8399], ["O", 0.4044, 0.6841, 0.1587], ["O", 0.2079, 0.6599, 0.4253], ["O", 0.7794, 0.3841, 0.5701], ["La", 0.9704, 0.3779, 0.4829], ["La", 0.6236, 0.4899, 0.4839], ["O", 0.7996, 0.1512, 0.9819], ["O", 0.5406, 0.8493, 0.322], ["La", 0.279, 0.3425, 0.9534], ["O", 0.5697, 0.81, 0.7539], ["O", 0.0893, 0.7028, 0.8931], ["O", 0.2154, 0.9845, 0.7114], ["O", 0.0737, 0.7508, 0.6127], ["La", 0.185, 0.1885, 0.6632], ["O", 0.1636, 0.4867, 0.0383], ["O", 0.3766, 0.4802, 0.3055], ["O", 0.3943, 0.1144, 0.8855], ["O", 0.1244, 0.7012, 0.1598], ["O", 0.2279, 0.4854, 0.8034], ["O", 0.6895, 0.5587, 0.0436], ["O", 0.8589, 0.2997, 0.3155], ["O", 0.421, 0.5195, 0.5565], ["O", 0.8233, 0.8509, 0.4697], ["O", 0.4045, 0.8435, 0.5646], ["O", 0.0524, 0.8867, 0.3938], ["La", 0.1834, 0.5137, 0.2397], ["La", 0.2758, 0.6558, 0.9587], ["O", 0.6099, 0.9572, 0.0294], ["O", 0.8678, 0.549, 0.8654], ["O", 0.5967, 0.6964, 0.5285], ["La", 0.1661, 0.0539, 0.9463], ["O", 0.075, 0.0977, 0.2864], ["La", 0.8164, 0.4843, 0.2289], ["La", 0.7, 0.9066, 0.6272], ["La", 0.14, 0.8972, 0.2131], ["Ga", 0.465, 0.1814, 0.7588], ["O", 0.1845, 0.312, 0.3222], ["O", 0.6591, 0.3199, 0.1289], ["O", 0.7075, 0.0817, 0.4763], ["O", 0.3723, 0.2869, 0.6879], ["La", 0.4629, 0.0012, 0.4302], ["O", 0.1784, 0.3732, 0.5563], ["O", 0.3102, 0.8917, 0.3419], ["La", 0.8228, 0.5783, 0.6634], ["La", 0.9878, 0.696, 0.4102], ["O", 0.8177, 0.0639, 0.2349]]}, "structure_after_r2scan": {"lattice_angstrom": [[11.77, 0.108, -0.103], [0.108, 11.341, -0.136], [-0.103, -0.136, 11.852]], "sites_fractional": [["O", 0.4928, 0.0923, 0.2526], ["O", 0.0057, 0.488, 0.6633], ["La", 0.5673, 0.1602, 0.0077], ["La", 0.3934, 0.6944, 0.3632], ["La", 0.4473, 0.8883, 0.1299], ["O", 0.2801, 0.0065, 0.1154], ["La", 0.3629, 0.3603, 0.4636], ["O", 0.2945, 0.141, 0.4578], ["La", 0.748, 0.388, 0.9341], ["La", 0.9728, 0.6493, 0.0525], ["La", 0.3119, 0.1813, 0.2081], ["Ga", 0.1499, 0.1882, 0.4063], ["O", 0.9128, 0.4008, 0.0627], ["O", 0.1659, 0.226, 0.0713], ["La", 0.6686, 0.1929, 0.3001], ["La", 0.9015, 0.0313, 0.4194], ["La", 0.8213, 0.9709, 0.0576], ["O", 0.8782, 0.2888, 0.8011], ["O", 0.0199, 0.0197, 0.0834], ["O", 0.5202, 0.0608, 0.6599], ["O", 0.63, 0.5573, 0.2941], ["La", 0.9862, 0.2155, 0.1584], ["La", 0.1974, 0.8714, 0.5315], ["O", 0.8525, 0.6897, 0.2242], ["O", 0.3554, 0.8488, 0.9478], ["Ga", 0.4818, 0.7049, 0.6267], ["O", 0.0403, 0.177, 0.5161], ["O", 0.4169, 0.2927, 0.0899], ["La", 0.1922, 0.5724, 0.6333], ["O", 0.805, 0.7658, 0.7308], ["O", 0.6532, 0.5273, 0.7717], ["Ga", 0.8643, 0.13, 0.8258], ["La", 0.6838, 0.2129, 0.621], ["La", 0.7046, 0.7532, 0.3418], ["La", 0.5089, 0.4884, 0.136], ["O", 0.8279, 0.5744, 0.4548], ["La", 0.6911, 0.7003, 0.8949], ["O", 0.0057, 0.4946, 0.3172], ["O", 0.7941, 0.0591, 0.7], ["La", 0.4644, 0.4739, 0.7641], ["La", 0.0287, 0.4181, 0.8518], ["La", 0.4001, 0.9112, 0.777], ["La", 0.9834, 0.8273, 0.7919], ["O", 0.5629, 0.298, 0.4555], ["O", 0.5838, 0.2697, 0.8205], ["O", 0.8536, 0.7935, 0.9676], ["O", 0.9808, 0.0242, 0.8521], ["O", 0.4257, 0.5022, 0.9512], ["O", 0.366, 0.6742, 0.7407], ["O", 0.1448, 0.2328, 0.8396], ["O", 0.3886, 0.685, 0.1542], ["O", 0.2084, 0.658, 0.4356], ["O", 0.7796, 0.3753, 0.5699], ["La", 0.9631, 0.3812, 0.477], ["La", 0.6359, 0.4926, 0.4755], ["O", 0.7767, 0.145, 0.9593], ["O", 0.532, 0.8454, 0.3175], ["La", 0.2802, 0.344, 0.9537], ["O", 0.5667, 0.7932, 0.7438], ["O", 0.0952, 0.7402, 0.9262], ["O", 0.2223, 0.9903, 0.7033], ["O", 0.0744, 0.7484, 0.626], ["La", 0.1946, 0.1966, 0.6611], ["O", 0.1648, 0.5031, 0.0425], ["O", 0.3811, 0.4814, 0.3067], ["O", 0.3956, 0.1196, 0.8794], ["O", 0.0937, 0.7066, 0.205], ["O", 0.2217, 0.4848, 0.8091], ["O", 0.6814, 0.5576, 0.0378], ["O", 0.8512, 0.2959, 0.3219], ["O", 0.4427, 0.541, 0.5632], ["O", 0.8251, 0.8492, 0.4679], ["O", 0.4014, 0.8304, 0.5562], ["O", 0.0494, 0.892, 0.3991], ["La", 0.1839, 0.5139, 0.241], ["La", 0.2809, 0.66, 0.9499], ["O", 0.6118, 0.9597, 0.0367], ["O", 0.8752, 0.555, 0.8701], ["O", 0.6078, 0.7031, 0.5236], ["La", 0.1629, 0.052, 0.9463], ["O", 0.0833, 0.1022, 0.2929], ["La", 0.8118, 0.4789, 0.2212], ["La", 0.6967, 0.8925, 0.6223], ["La", 0.1397, 0.9074, 0.2214], ["Ga", 0.4659, 0.1796, 0.7559], ["O", 0.1904, 0.3144, 0.3197], ["O", 0.6582, 0.3159, 0.1257], ["O", 0.6927, 0.0734, 0.4688], ["O", 0.3814, 0.2918, 0.6809], ["La", 0.4587, 0.0028, 0.434], ["O", 0.187, 0.3784, 0.5483], ["O", 0.3022, 0.8944, 0.3466], ["La", 0.8265, 0.5668, 0.6699], ["La", 0.986, 0.695, 0.3937], ["O", 0.817, 0.0534, 0.2417]]}, "run_times": ["r²SCAN and HSE06 on the channel's crystal in our DFT code (8 atoms): 40 s on 16 vCPUs (AMD EPYC).", "melt, quench and vibrations of the glass with PET-MAD, 6 runs (95 atoms): 1,772 to 2,278 s each on 4 vCPUs (AMD EPYC, Intel Xeon).", "r²SCAN relaxation of the glass in our DFT code, 6 runs (95 atoms): 140 to 1,035 s each on 16 vCPUs (AMD EPYC).", "levels of the glass in our DFT code, once with HSE06 and twice with dielectric-dependent PBE0, 6 runs (95 atoms): 300 to 562 s each on 16 vCPUs (AMD EPYC, Intel Xeon).", "melt and quench of the insulator on the channel with PET-MAD, 10 runs (209 atoms): 500 to 1,359 s each on 16 vCPUs (AMD EPYC, Intel Xeon).", "r²SCAN relaxation of the stack in our DFT code, 10 runs (209 atoms): 167 to 677 s each on 16 vCPUs (AMD EPYC, Intel Xeon)."]}